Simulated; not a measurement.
{"formula": "Gd4Au2O9", "space_group": "Pbcn", "property": "Mössbauer parameters", "of": {"nucleus": "155Gd"}, "method": {"name": "r²SCAN", "program": "dft", "known_error": "In our tests its isomer shifts missed 17 measured ones by 0.02 mm/s on average, of a range of 0.7."}, "notes": ["The parameters are for atoms at rest. Velocities are for the γ ray of 86.5 keV. The coupling is eQVzz, for the ground level's tabulated quadrupole moment Q of +1270 mb (Stone, IAEA, INDC(NDS)-0833, 2021). A site's number counts its element's sites in the structure's order.", "The isomer shift is against a source in SmPd₃, from the density at the nucleus by a straight line that is fitted to the measured shifts of 17 sites. Thirteen of those sites are in closely related silicides, and none is in an oxide. In our tests on three metals, Vzz was 0.4 to 1.6 times the measured one.", "Spin–orbit coupling is left out, which can move the gradients at and beside Gd and Au. In our tests it moved some heavy elements' by next to nothing, and Bi's in Bi₂Se₃ by over half.", "The gradients are those of the magnetic state, whose order, uneven filling of the orbitals or slight distortion can give a site a gradient or an asymmetry that the structure's symmetry forbids.", "Where the asymmetry is near 1, the signs and Vzz's axis say little.", "The remaining notes are on the crystal's structure and ground state.", "The measured crystal that matches it was made under high pressure, and may be only metastable at normal pressure.", "The gap in r²SCAN is typically 20 to 30% too narrow, by our tests.", "r²SCAN can choose the wrong magnetic order, or give one to a crystal that really has none."], "values": {"sites": {"Gd1": {"isomer_shift_mm_per_s": 0.53, "quadrupole_coupling_mm_per_s": -5.44, "Vzz_1e21_V_per_m2": -12.4, "asymmetry": 0.8, "Vzz_axis": "at 24° to its shortest bond (to O)"}, "Gd2": {"isomer_shift_mm_per_s": 0.53, "quadrupole_coupling_mm_per_s": 8.7, "Vzz_1e21_V_per_m2": 19.8, "asymmetry": 0.99}}, "mean_isomer_shift_mm_per_s": 0.53}, "structure": {"cell": {"a": 11.771, "b": 5.966, "c": 11.775}, "sites": [["Gd", "8d", 0.011, 0.2411, 0.0904], ["Gd", "8d", 0.1589, 0.1974, 0.764], ["Au", "8d", 0.2283, 0.4192, 0.5107], ["O", "4c", 0, 0.0228, 0.25], ["O", "8d", 0.0758, 0.3873, 0.5886], ["O", "8d", 0.1143, 0.0631, 0.9458], ["O", "8d", 0.1629, 0.4385, 0.3507], ["O", "8d", 0.1972, 0.1268, 0.1594]], "relaxed_in": "r²SCAN", "starting_structure": "a measured one from the Crystallography Open Database"}, "ground_state": {"method": "r²SCAN", "program": "dft", "energy_above_hull_meV_per_atom": 1, "magnetic_order": "antiferromagnetic"}, "notes_on_the_results": {"notes": ["At Gd2 the asymmetry is so near 1 that the quadrupole coupling and Vzz have no sign.", "No hyperfine field is given, since in our tests at Eu and Gd its contact part was 3 to 8 times the whole measured field."]}, "run_times": {"this_property": ["r²SCAN single point with electric field gradients (60 atoms, 60 k-points, spin-polarised): 7.6 min on 16 vCPUs (Intel Xeon)."]}}